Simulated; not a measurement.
{"formula": "Ca2Cu3Zn4", "space_group": "Fmmm", "property": "plasma frequency and Fermi velocity", "method": {"name": "r²SCAN", "program": "The DFT code and BoltzTraP2 26.3.1", "known_error": "In our tests on 28 metals, its plasma frequencies missed the measured ones by 13% in the median and were mostly too high, most of all in the magnets Fe and FeSn, at 1.7 and 2.6 times the measured."}, "notes": ["BoltzTraP2 interpolated the bands from 4780 irreducible k-points. The sums over the Fermi surface are at 300 K, without spin–orbit coupling. The plasma frequency is Drude's, unscreened. All electrons are taken to have one mean free path λ, which isn't calculated. Correlations that make electrons heavier are left out."], "values": {"plasma_frequency_eV": 5.23, "rms_fermi_velocity_1e5_m_per_s": 6.74, "resistivity_times_mean_free_path_1e-16_ohm_m2": 12.9, "lowest_plasma_frequency_eV": 5.06, "highest_plasma_frequency_eV": 5.39, "resistivity_times_mean_free_path_along_best_axis_1e-16_ohm_m2": 12.5, "resistivity_times_mean_free_path_along_worst_axis_1e-16_ohm_m2": 13.5}, "structure": {"cell": {"a": 5.093, "b": 9.103, "c": 13.107}, "sites": [["Ca", "8i", 0, 0, 0.3663], ["Cu", "4a", 0, 0, 0], ["Cu", "8e", 0.25, 0.25, 0], ["Zn", "16m", 0, 0.1708, 0.1608]], "relaxed_in": "r²SCAN", "starting_structure": "a calculated one from the Alexandria database"}, "ground_state": {"method": "r²SCAN", "program": "dft", "energy_above_hull_meV_per_atom": 72, "magnetic_order": "none"}, "notes_on_the_results": {"notes": ["The plasma frequency is 5.39 eV along c, 5.22 along a and 5.06 along b, with a root mean square of 5.23. On their own k-mesh, these sums have 0.39 states per eV and atom at the Fermi level.", "The resistivity times λ is 12.5 × 10⁻¹⁶ Ω m² along c, 12.9 along a and 13.5 along b, with a harmonic mean of 12.9."]}, "run_times": {"this_property": ["r²SCAN single point with band energies (9 atoms, 324 k-points, bands at 99 k-points): 26 s on 4 vCPUs (AMD EPYC).", "r²SCAN single point with band energies, 10 runs (9 atoms, 324 k-points): from 13 s (bands at 264 k-points) to 34 s (bands at 1,620 k-points) on 16 vCPUs (AMD EPYC), summing to 3.5 min.", "BoltzTraP2, band interpolation and Boltzmann transport, 4 runs (9 atoms, 5 bands): from 12 s (264 irreducible k-points) to 24 s (1,620 irreducible k-points) on 4 vCPUs (AMD EPYC), summing to 62 s.", "BoltzTraP2, band interpolation and Boltzmann transport (9 atoms, 5 bands, 4,780 irreducible k-points): 76 s on 32 vCPUs (AMD EPYC).", "Together these used 1.7 vCPU-hours."]}}